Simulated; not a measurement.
{"formula": "CsC2N5", "space_group": "C2/c", "property": "Seebeck coefficient against doping and temperature", "of": {"carriers": "holes"}, "method": {"name": "Boltzmann equation at a constant relaxation time, on HSE06's bands with spin–orbit coupling", "program": "The DFT code and BoltzTraP2 26.3.1", "known_error": "In our only tests with gaps over 1 eV in r²SCAN, on three oxides and TiCoSb, whose gaps reach 2.2 eV, it fell short of all 14 measured coefficients, typically by a third. Our tests had bands that were fitted to HSE06's levels at fewer k-points."}, "notes": ["Each mass is that of one parabolic band with as many holes and the same conductivity or Seebeck coefficient.", "While one sign of carrier conducts, the coefficient depends on how the relaxation time changes with energy, and not on its length. The second set of values has scattering in proportion to the density of states, which in doped crystals missed measurements by more, nearly always falling short, and sometimes had the wrong sign.", "The highest power factor is sought among the dopings of 10¹⁷ to 10²¹ per cm³ that give the coefficient the carriers' own sign, and leave the Fermi level within 0.5 eV of the gap.", "Doping only moves the Fermi level in the static crystal's bands, which is crude at 10²¹ per cm³. Phonon drag and polarons are left out, and whether the crystal can be so doped or so heated isn't calculated.", "The remaining notes are on the crystal's structure and ground state.", "The gap in r²SCAN is typically 20 to 30% too narrow, by our tests."], "caution": "Some of these results are doubtful; see the notes after them.", "values": {"net_doping_per_cm3": [1e+18, 1e+19, 1e+20, 1e+21], "seebeck_coefficient_microvolt_per_K": {"300 K": [743, 544, 346, 147], "600 K": [778, 579, 380, 176], "900 K": [790, 591, 392, 187]}, "seebeck_coefficient_with_scattering_by_density_of_states_microvolt_per_K": {"300 K": [745, 547, 351, 168], "600 K": [795, 597, 398, 195], "900 K": [802, 604, 405, 199]}, "seebeck_coefficient_by_axis_microvolt_per_K": {"best conducting": {"300 K": [750, 551, 353, 152], "600 K": [781, 583, 384, 179], "900 K": [791, 593, 394, 188]}, "second": {"300 K": [681, 483, 284, 81], "600 K": [727, 528, 329, 127], "900 K": [756, 557, 359, 159]}, "third": {"300 K": [693, 495, 296, 93], "600 K": [741, 542, 344, 144], "900 K": [784, 586, 387, 194]}}, "conductivity_over_relaxation_time_1e18_per_ohm_m_s": {"300 K": [0.0047, 0.047, 0.46, 4.4], "600 K": [0.004, 0.04, 0.4, 3.8], "900 K": [0.0034, 0.034, 0.34, 3.2]}, "conductivity_over_relaxation_time_by_axis_1e18_per_ohm_m_s": {"best conducting": {"300 K": [0.012, 0.12, 1.2, 12], "600 K": [0.011, 0.11, 1.1, 11], "900 K": [0.0096, 0.096, 0.96, 9.1]}, "second": {"300 K": [0.0011, 0.011, 0.1, 0.71], "600 K": [0.00058, 0.0058, 0.057, 0.45], "900 K": [0.00041, 0.0041, 0.04, 0.34]}, "third": {"300 K": [0.00042, 0.0042, 0.041, 0.3], "600 K": [0.00025, 0.0025, 0.024, 0.2], "900 K": [0.00019, 0.0019, 0.019, 0.17]}}, "fermi_level_below_the_valence_band_top_eV": {"300 K": [-0.17, -0.11, -0.05, 0.03], "600 K": [-0.38, -0.26, -0.14, 0.0], "900 K": [-0.6, -0.42, -0.24, -0.04]}, "conductivity_mass_in_electron_masses": {"300 K": [6.1, 6.1, 6.1, 6.4], "600 K": [7.1, 7.1, 7.1, 7.5], "900 K": [8.3, 8.3, 8.3, 8.8]}, "seebeck_mass_in_electron_masses": {"300 K": [6.9, 6.9, 6.8, 5.9], "600 K": [4.5, 4.5, 4.5, 3.9], "900 K": [3.3, 3.3, 3.3, 2.9]}, "highest_power_factor_over_relaxation_time_1e10_W_per_m_K2_s": {"300 K": 9.9, "600 K": 12, "900 K": 11}, "doping_at_that_power_factor_per_cm3": {"300 K": 7e+20, "600 K": 8e+20, "900 K": 9e+20}, "seebeck_coefficient_at_that_power_factor_microvolt_per_K": {"300 K": 184, "600 K": 194, "900 K": 198}, "gap_of_these_bands_eV": 5.59}, "structure": {"cell": {"a": 8.424, "b": 11.095, "c": 6.908, "beta": 120.76}, "sites": [["Cs", "4e", 0, 0.1122, 0.25], ["C", "4e", 0, 0.5779, 0.25], ["C", "4e", 0, 0.7052, 0.25], ["N", "4e", 0, 0.8095, 0.25], ["N", "8f", 0.0871, 0.3981, 0.2758], ["N", "8f", 0.147, 0.4894, 0.7937]], "relaxed_in": "r²SCAN", "starting_structure": "a measured one from the Crystallography Open Database"}, "ground_state": {"method": "r²SCAN", "program": "dft", "energy_above_hull_meV_per_atom": 246, "magnetic_order": "none"}, "notes_on_the_results": {"notes": ["The holes are so heavy that they may hop rather than move in bands, which the calculation assumes.", "HSE06's levels were calculated at every k-point. A rough fit to them, from r²SCAN's bands, served only to choose the first of those k-points.", "The bands have a gap of 5.59 eV, against a gap of 4.69 eV in r²SCAN with spin–orbit coupling.", "Within 0.3 eV of their top, the valence bands have maxima at Γ (one valley).", "The sums count the calculated bands' states within 1.2 eV of the band edges, with BoltzTraP2's limit on the Fermi function's argument (fd._FD_XMAX) set to 60. For the second set, our script finds the mean squared velocity at each energy in bins of 0.005 meV, on up to eight randomly shifted k-meshes.", "BoltzTraP2 interpolated the bands from 90 k-points that symmetry leaves distinct, and misses further points near the edges by about 1 meV. As a check, the sums were repeated with those further points in the interpolation, with other random shifts. That changes the given tables of Seebeck coefficients and conductivities by 1% or less, with a coefficient's size taken as at least 86 μV/K and at most 500.", "The values without an axis are for grains of all orientations side by side. In so low a symmetry the axes are the conductivity's principal ones, which are found anew at each doping and temperature. It can conduct under 5% as well along the second and along the third as it does at best, so the coefficient there is of little use."]}, "run_times": {"this_property": ["r²SCAN+SOC single point with band energies, 4 runs (16 atoms, 36 k-points): from 7 s (bands at 8 k-points) to 22 s (bands at 65 k-points) on 16 vCPUs (AMD EPYC), summing to 66 s.", "Gaussian-process model of a hybrid's correction to the bands, 5 runs: 1 to 4 s each on 4 vCPUs (Intel Xeon), summing to 12 s.", "HSE06+SOC single point with band energies, 4 runs (16 atoms, 16 k-points, light settings): from 86 s (bands at 24 k-points) to 95 s (bands at 19 k-points) on 16 vCPUs (AMD EPYC), summing to 6.0 min.", "HSE06+SOC single point with band energies (16 atoms, 16 k-points, bands at 153 k-points, light settings): 34 min on 16 vCPUs (Intel Xeon).", "BoltzTraP2, band interpolation and Boltzmann transport, 2 runs (16 atoms, 13 bands): 18 s (90 irreducible k-points) and 21 s (122 irreducible k-points) on 4 vCPUs (AMD EPYC).", "BoltzTraP2, band interpolation and search for valleys (16 atoms, 13 bands, 90 irreducible k-points): 3 s on 4 vCPUs (AMD EPYC).", "Together these used 11 vCPU-hours."]}}